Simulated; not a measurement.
{"formula": "Ba3AlO4", "space_group": "Pnma", "property": "band gap", "method": {"name": "HSE06, without phonons or spin–orbit coupling", "program": "dft", "known_error": "We have no test on such magnets, and in our tests on 44 magnetic insulators of 3d metals HSE06 missed the measured gap by 0.7 eV on average."}, "notes": ["Coordinates of k are in the reciprocal axes of the conventional cell.", "The remaining notes are on the crystal's structure and ground state.", "r²SCAN can choose the wrong magnetic order, or give one to a crystal that really has none."], "structure": {"cell": {"a": 10.507, "b": 8.209, "c": 7.283}, "sites": [["Ba", "4c", 0.0367, 0.25, 0.0956], ["Ba", "8d", 0.1629, 0.0264, 0.604], ["Al", "4c", 0.3951, 0.25, 0.8113], ["O", "4c", 0.2311, 0.25, 0.8701], ["O", "4c", 0.4866, 0.25, 0.0173], ["O", "8d", 0.0721, 0.5664, 0.1962]], "relaxed_in": "r²SCAN", "starting_structure": "a calculated one from the Materials Project"}, "values": {"band_gap_eV": 1.37, "gap_type": "direct", "valence_top_at": "zone-boundary point k = (0, 0, 0.5)", "conduction_bottom_at": "zone-boundary point k = (0, 0, 0.5)", "least_direct_gap_eV": 1.37}, "ground_state": {"method": "r²SCAN", "program": "dft", "energy_above_hull_meV_per_atom": 0, "band_gap_eV": 1.04, "magnetic_order": "antiferromagnetic"}, "notes_on_the_results": {"notes": ["The remaining notes are on the crystal's structure and ground state.", "Each spin is spread over several atoms or lies between them. The spin density's absolute value adds up to 0.78 μB per formula unit, and the moments within atomic spheres, without their signs, to 0.02. The state that counts as parallel spins has a net moment of 0.96 μB per formula unit."]}, "run_times": {"this_property": ["HSE06 single point with band energies (32 atoms, 18 k-points, bands at 4 k-points, spin-polarised): 18 min on 32 vCPUs (Intel Xeon)."]}}